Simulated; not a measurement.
{"formula": "BaTi4Te8", "space_group": "R-3m", "property": "Bader charges", "method": {"name": "r²SCAN+rVV10, with Bader's analysis of the density", "program": "our DFT code", "known_error": "In our tests on over 100 crystals, our DFT code's and VASP's mean charges of an element differed by 0.01 e in the median, and by about 0.3 e at most, in perchlorates, where our DFT code's match a calculation with all the electrons."}, "notes": ["Sites are numbered by element in the order of the structure's list, and are given only where an element's atoms differ by 0.05 e or more.", "A Bader charge is not an oxidation state: in a salt it's usually smaller, and in an alloy it also counts how the atoms share the space.", "Our own script averages the atoms' charges, and gives any maximum of the density on a bond between two like atoms of a non-metal or metalloid to those atoms.", "Electrons between the atoms, as in an electride, count as an atom's unless the density has a maximum there.", "The values leave out spin–orbit coupling.", "The remaining notes are on the crystal's structure and ground state.", "r²SCAN+rVV10 can give a metal moments that are too large, or that the real one lacks, and can choose the wrong order."], "caution": "The crystal's structure or ground state is in some doubt; see the notes after the results.", "structure": {"cell": {"a": 7.744, "c": 25.075}, "sites": [["Ba", "3a", 0, 0, 0], ["Ti", "3b", 0, 0, 0.5], ["Ti", "9d", 0.5, 0, 0.5], ["Te", "6c", 0, 0, 0.2334], ["Te", "18h", 0.1636, 0.8364, 0.5663]], "relaxed_in": "r²SCAN+rVV10", "starting_structure": "a calculated one from the Alexandria database"}, "values": {"mean_charges_e": {"Ba": 1.45, "Ti": 1.47, "Te": -0.92}, "charges_of_unlike_sites_e": {"Te1": -0.85, "Te2": -0.94}, "mean_basin_volumes_Å3": {"Ba": 31.2, "Ti": 11.3, "Te": 42.4}}, "ground_state": {"method": "r²SCAN+rVV10", "program": "our DFT code", "energy_above_hull_meV_per_atom": 59, "magnetic_order": "ferromagnetic", "kind_of_order_is_decided_in_this_method": false}, "notes_on_the_results": {"notes": ["The basins leave out 4% of the cell, where the density is under 0.001 electrons per bohr³.", "The remaining notes are on the crystal's structure and ground state.", "The magnetic order is undecided, since the lowest states are too close to rank with confidence."]}, "run_times": {"this_property": ["Our DFT code, r²SCAN+rVV10 single point with Bader charges (13 atoms, 242 k-points, spin-polarised): 58 s on 16 vCPUs (AMD EPYC)."]}}